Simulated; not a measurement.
{"formula": "Pr2Ta2O7Cl2", "space_group": "C2/m", "property": "phonon spectrum", "method": {"name": "harmonic phonons by finite displacements in r²SCAN", "program": "Our DFT code for the forces and phonopy 4.13 for the interpolation, with our own scripts for the force constants and sums", "known_error": "In our tests of r²SCAN on insulators without moments, the highest optical frequency at Γ, without any longitudinal shift, was typically 1.3% from the measured one (91 crystals) and the entropy at 298 K 1.2% (62), with nine in ten within about 6 and 4%, but one soft polar mode was 30% too low."}, "notes": ["The force constants are from frozen waves at 6 distinct wavevectors, on a superlattice that is at least 7 Å across.", "The LO–TO splitting is from Born charges and ε∞ found by perturbation theory in our DFT code with r²SCAN.", "The optical frequencies at Γ are without the shift of the longitudinal modes.", "The sums over the modes are given whether or not the crystal survives to each temperature, and leave out anharmonicity and thermal expansion.", "The sums also lack the part of the 4f electrons that are held in the core.", "An instability between the calculated wavevectors could be missed, as could a weak one to a uniform strain.", "The Debye temperature is that of a Debye spectrum with the same mean frequency, and can lie far from the usual one, which rests on the sound waves.", "The dispersion's lines are in the reciprocal axes of the conventional cell, and run from Γ up to the wave that doubles the primitive cell. A point with * is interpolated, which is least sure for the lowest branches, and can make a real mode imaginary. At ζ = 0 the longitudinal modes have their shift for that direction. On a superlattice under 10 Å across, a low mode with * can be off by half or more, as one was in our test of HfVGe. Here the interpolation may well make the lowest modes too soft.", "Wavevectors q are in the reciprocal axes of the conventional cell.", "Our tests of these vibrations against measurement had no crystal with a partly filled 4f shell in the core.", "The values leave out spin–orbit coupling.", "The remaining notes are on the crystal's structure and ground state.", "Pr is calculated as trivalent, with its 4f electrons held in the core, so their moment and levels are left out. Its PAW file is pslibrary's, regenerated with an added f projector that was set by agreement with VASP.", "Pr's filled 4f level can really lie above the anions' bands, and narrow the gap greatly.", "The gap in r²SCAN is usually too narrow, unless a real 4f level lies inside it.", "The ground state's values with spin–orbit coupling are our DFT code's without it, plus the changes that VASP finds in r²SCAN, since our DFT code can't add it with our PAW files that hold 4f electrons in the core."], "caution": "Some of these results are doubtful; see the notes after them.", "values": {"has_imaginary_modes": false, "highest_frequency_cm-1": 919, "optical_frequencies_at_gamma_cm-1": [61, 95, 100, 118, 120, 129, 165, 171, 184, 186, 195, 208, 213, 217, 224, 225, 234, 255, 295, 297, 303, 323, 326, 349, 356, 374, 380, 410, 460, 500, 541, 563, 626, 632, 693, 852], "highest_longitudinal_frequency_at_gamma_cm-1": 902, "frequencies_at_zone_boundary_cm-1": {"q = (0, 0, 1/2)": [45, 47, 60, 82, 102, 105, 109, 112, 147, 161, 169, 169, 180, 194, 198, 216, 230, 237, 246, 258, 261, 274, 298, 299, 317, 331, 349, 360, 370, 386, 446, 471, 532, 544, 561, 620, 665, 747, 890], "q = (1, 0, 0)": [54, 56, 59, 67, 95, 96, 104, 119, 135, 170, 173, 174, 183, 193, 200, 221, 222, 224, 241, 243, 264, 273, 298, 318, 320, 328, 345, 377, 382, 382, 404, 461, 538, 565, 625, 632, 675, 694, 862], "q = (1, 0, 1/2)": [56, 56, 62, 76, 98, 105, 109, 129, 140, 153, 172, 183, 187, 191, 204, 216, 223, 225, 249, 255, 262, 282, 292, 299, 313, 328, 348, 377, 381, 407, 421, 446, 541, 554, 562, 624, 675, 753, 888], "q = (1/2, 1/2, 0)": [73, 109, 109, 115, 124, 125, 152, 168, 177, 178, 183, 190, 204, 209, 220, 223, 224, 227, 237, 241, 251, 252, 301, 306, 319, 349, 373, 381, 436, 445, 451, 473, 534, 572, 603, 634, 647, 867, 904], "q = (1/2, 1/2, 1/2)": [98, 100, 105, 113, 125, 132, 155, 158, 177, 184, 186, 194, 198, 206, 211, 215, 220, 230, 233, 244, 264, 282, 298, 315, 316, 330, 382, 384, 425, 443, 453, 470, 532, 565, 608, 630, 657, 863, 919]}, "dispersion_cm-1": {"(ζ, 0, 0)": {"ζ = 0": [0, 0, 0, 61, 95, 101, 118, 120, 129, 165, 171, 184, 195, 199, 208, 217, 218, 225, 233, 234, 265, 295, 297, 303, 323, 331, 349, 356, 374, 399, 414, 460, 541, 563, 626, 632, 670, 693, 862], "ζ = 1/2*": [29, 35, 55, 60, 91, 95, 120, 122, 127, 169, 172, 178, 189, 195, 202, 221, 221, 225, 235, 239, 264, 283, 298, 310, 321, 330, 346, 368, 375, 395, 406, 461, 539, 564, 627, 631, 672, 693, 862], "ζ = 1": [54, 56, 59, 67, 95, 96, 104, 119, 135, 170, 173, 174, 183, 193, 200, 221, 222, 224, 241, 243, 264, 273, 298, 318, 320, 328, 345, 377, 382, 382, 404, 461, 538, 565, 625, 632, 675, 694, 862]}, "(0, ζ, 0)": {"ζ = 0": [0, 0, 0, 61, 100, 111, 118, 120, 129, 165, 175, 184, 186, 195, 208, 213, 225, 225, 234, 255, 283, 297, 303, 323, 326, 348, 356, 374, 380, 410, 445, 460, 500, 541, 626, 632, 693, 731, 852], "ζ = 1/2*": [74, 104, 112, 117, 122, 126, 151, 171, 174, 179, 182, 191, 202, 212, 219, 221, 224, 227, 239, 241, 251, 252, 300, 308, 322, 346, 373, 383, 436, 450, 452, 467, 535, 573, 602, 634, 647, 867, 904], "ζ = 1": [54, 56, 59, 67, 95, 96, 104, 119, 135, 170, 173, 174, 183, 193, 200, 221, 222, 224, 241, 243, 264, 273, 298, 318, 320, 328, 345, 377, 382, 382, 404, 461, 538, 565, 625, 632, 675, 694, 862]}, "(0, 0, ζ)": {"ζ = 0": [0, 0, 0, 61, 95, 102, 118, 120, 129, 165, 171, 184, 187, 195, 208, 217, 224, 225, 234, 254, 277, 295, 297, 303, 323, 326, 349, 356, 374, 388, 460, 469, 522, 541, 563, 626, 693, 699, 902], "ζ = 1/4*": [30, 34, 61, 70, 93, 97, 113, 117, 131, 170, 173, 175, 183, 194, 203, 222, 227, 227, 235, 257, 274, 281, 299, 300, 318, 330, 349, 358, 373, 386, 451, 472, 527, 542, 562, 623, 673, 730, 896], "ζ = 1/2": [45, 47, 60, 82, 102, 105, 109, 112, 147, 161, 169, 169, 180, 194, 198, 216, 230, 237, 246, 258, 261, 274, 298, 299, 317, 331, 349, 360, 370, 386, 446, 471, 532, 544, 561, 620, 665, 747, 890]}}, "density_of_states": {"bin_width_cm-1": 50, "percent_of_modes": [1, 7, 11, 15, 17, 8, 9, 5, 6, 3, 3, 3, 5, 2, 0, 1, 1, 2, 1]}, "mean_frequency_cm-1": 314, "mean_frequency_by_element_cm-1": {"Pr": 142, "Ta": 185, "O": 435, "Cl": 194}, "debye_temperature_of_the_mean_frequency_K": 603, "widest_gap_cm-1": 9, "branch_groups": [{"branches": 32, "range_cm-1": [0, 491], "kinetic_energy_percent": {"O": 44, "Cl": 19, "Pr": 19, "Ta": 18}}, {"branches": 7, "range_cm-1": [500, 919], "kinetic_energy_percent": {"O": 97}}], "zero_point_energy_meV_per_atom": 58.4, "vibrational_free_energy_meV_per_atom": {"50 K": 58, "100 K": 56, "200 K": 45, "298 K": 26, "600 K": -70, "1000 K": -254}, "vibrational_entropy_J_per_K_mol_atoms": {"50 K": 1.5, "100 K": 5.8, "200 K": 15.0, "298 K": 22.4, "600 K": 37.8, "1000 K": 50.1}, "isochoric_heat_capacity_J_per_K_mol_atoms": {"50 K": 3.4, "100 K": 9.5, "200 K": 16.8, "298 K": 20.1, "600 K": 23.4, "1000 K": 24.4}, "isochoric_specific_heat_at_298_K_J_per_g_K": 0.317, "mean_on_site_force_constant_N_per_m": {"Pr": 202, "Ta": 506, "O": 213, "Cl": 83}, "rms_displacement_along_one_axis_at_298_K_Å": null, "rms_displacement_along_one_axis_at_0_K_Å": null, "rms_displacement_by_axis_at_298_K_Å": null}, "structure": {"cell": {"a": 15.475, "b": 3.936, "c": 6.938, "beta": 113.48}, "sites": [["Pr", "4i", 0.3093, 0, 0.3353], ["Ta", "4i", 0.0342, 0, 0.2967], ["O", "2a", 0, 0, 0], ["O", "4i", 0.0802, 0, 0.6518], ["O", "4i", 0.1729, 0, 0.4278], ["O", "4i", 0.4565, 0, 0.6665], ["Cl", "4i", 0.3224, 0, 0.9326]], "relaxed_in": "r²SCAN", "starting_structure": "a calculated one from the Materials Project"}, "ground_state": {"method": "r²SCAN", "program": "our DFT code", "energy_above_hull_meV_per_atom": 0, "magnetic_order_without_4f_moments": "none"}, "notes_on_the_results": {"notes": ["No mode is imaginary at the wavevectors that were calculated. Between them the interpolation dips to 17i cm⁻¹ in a few modes, which is probably its own error. Calculated directly at q = (1/8, 1/8, 0), where it gave 6i, the lowest mode is 31 cm⁻¹.", "The zone's boundary is listed only where a wave doubles the cell. The softest mode there has 46% of its kinetic energy on Ta, 40% on Pr and 12% on O, and moves the atoms mostly along a.", "The displacements are unsettled and may be far off, and the sums at 50 to 200 K are less sure than the rest, since they rest on the longest waves, which the interpolation makes too soft."]}, "run_times": {"this_property": ["Our DFT code, r²SCAN single point, 30 runs (13 atoms): from 15 s (72 k-points) to 25 s (96 k-points) on 4 vCPUs (AMD EPYC), summing to 10 min.", "Our DFT code, r²SCAN single point, 104 runs: from 9 s (26 atoms, 36 k-points) to 77 s (104 atoms, 12 k-points) on 16 vCPUs (AMD EPYC), summing to 39 min.", "Our DFT code, r²SCAN DFPT permittivity and Born charges with their ground state (13 atoms, 48 k-points, 96-point k-mesh for the field's response in a reduced basis, 720-point k-mesh for the sum of the electric susceptibility): 2.0 min on 16 vCPUs (AMD EPYC).", "phonopy, phonon spectrum and thermal properties from given force constants (13 atoms): 15 s on 4 vCPUs (Intel Xeon).", "phonopy, phonon density of states from given force constants (13 atoms): 7 s on 4 vCPUs (Intel Xeon).", "phonopy, phonon dispersion from given force constants (13 atoms): 2 s on 4 vCPUs (Intel Xeon).", "Together these used 12 vCPU-hours."]}}